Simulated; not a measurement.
{"formula": "KNa5H6", "space_group": "C2/m", "property": "electric field gradients and quadrupole couplings", "method": {"name": "r²SCAN", "program": "dft", "known_error": "In our tests on 74 crystals, 83 quadrupole couplings of various elements lay typically 10% from the measured ones, and within 25% four times in five, though small ones can be far off."}, "notes": ["The gradients are for atoms at rest. Vzz is the tensor's principal value of largest size. A coupling is the size of eQVzz/h, for the isotope's tabulated quadrupole moment Q (Stone, IAEA, INDC(NDS)-0833, 2021). A site's number counts its element's sites in the structure's order.", "Our tests had no ²H.", "The remaining notes are on the crystal's structure and ground state.", "The gap in r²SCAN is typically 20 to 30% too narrow, by our tests."], "caution": "Some of these results are doubtful; see the notes after them.", "structure": {"cell": {"a": 6.078, "b": 10.552, "c": 6.053, "beta": 109.4}, "sites": [["K", "2a", 0, 0, 0], ["Na", "2d", 0, 0.5, 0.5], ["Na", "4g", 0, 0.3324, 0], ["Na", "4h", 0, 0.1719, 0.5], ["H", "4i", 0.2659, 0, 0.7317], ["H", "8j", 0.2353, 0.3216, 0.7449]], "relaxed_in": "r²SCAN", "starting_structure": "a calculated one from the Alexandria database"}, "values": {"sites": {"K": {"Vzz_1e21_V_per_m2": 0.35, "asymmetry": 0.97, "isotope": "39K", "quadrupole_coupling_size_MHz": 0.509, "highest_NQR_line_MHz": 0.292}, "Na1": {"Vzz_1e21_V_per_m2": -0.95, "asymmetry": 0.75, "Vzz_axis": "towards a neighbouring H", "isotope": "23Na", "quadrupole_coupling_size_MHz": 2.38, "highest_NQR_line_MHz": 1.3}, "Na2": {"Vzz_1e21_V_per_m2": -0.35, "asymmetry": 0.61, "Vzz_axis": "at 39° to the line to its nearest atom, an H", "isotope": "23Na", "quadrupole_coupling_size_MHz": 0.868, "highest_NQR_line_MHz": 0.46}, "Na3": {"Vzz_1e21_V_per_m2": 0.51, "asymmetry": 0.39, "Vzz_axis": "at 79° to the line to its nearest atom, an H", "isotope": "23Na", "quadrupole_coupling_size_MHz": 1.27, "highest_NQR_line_MHz": 0.651}, "H1": {"Vzz_1e21_V_per_m2": 0.064, "asymmetry": 0.08, "isotope": "2H", "quadrupole_coupling_size_MHz": 0.0045, "highest_NQR_line_MHz": 0.0034}, "H2": {"Vzz_1e21_V_per_m2": 0.056, "asymmetry": 0.12, "isotope": "2H", "quadrupole_coupling_size_MHz": 0.0039, "highest_NQR_line_MHz": 0.003}}}, "ground_state": {"method": "r²SCAN", "program": "dft", "energy_above_hull_meV_per_atom": 24, "magnetic_order": "none"}, "notes_on_the_results": {"notes": ["Where the asymmetry is near 1, Vzz's sign and axis say little."]}, "run_times": {"this_property": ["r²SCAN single point with electric field gradients (12 atoms, 6×6×6 k-mesh): 14 s on 4 vCPUs (Intel Xeon)."]}}